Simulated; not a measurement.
{"material": "amorphous SiO₂/largely crystalline HfO₂ with an oxide layer of 75% Ce and 25% Gd", "family": "dipole layers between amorphous silica and largely crystalline hafnia", "design": {"dopant": "Ce", "codopant": "Gd", "share": 25}, "added_cations_1e14_per_cm2": {"Ce": 5.44, "Gd": 1.81}, "method": "Learned potentials made this structure. NEP89 quenched the two films, and PET-MAD relaxed them, and then, with every mass set to 25 u, melted the middle of the stack at 5000 K, held it at 3200 K for 4.5 ps, cooled it to 1400 K in 9 ps and then to 100 K, and relaxed it. r²SCAN in VASP at 420 eV (PAW, Γ point, dipole correction) then relaxed it for up to 12 steps, towards 0.12 eV/Å. Atoms tagged 0 stayed where the potentials put them, and those tagged 2 moved as one body. A threshold shift is the vacuum step of a blank, which is the same stack with a layer of HfO₂, less this stack's. The learned potential is poor for open 4f shells, so it melted Y in place of Gd, and only the DFT relaxation tells the two apart. There Gd is trivalent, with its 4f electrons held in the core, so their levels are left out of the gap. Our DFT code has no PAW file of Eu, Gd or Yb with 4f in the core, so VASP calculated these cells. The undoped ones are our DFT code's.", "check_against_measurements": "This method missed its check: for six elements, differences between mean shifts were 0.32 V off, where 0.25 was allowed and predicting no change gives 0.44. That supports a large change's direction, and not its size. The other quantities are unchecked. No measured shift was compared for Ce. Measured with Gd alone, in other stacks: about −0.35 V from a cap of unknown dose, though +0.11 V without the gate's silicon overlayer (Caraveo-Frescas et al., Applied Physics Letters, 2012).", "limits": "There is no silicon channel, gate metal or fixed charge, and the layer was put at the interface by hand. The potentials have no explicit long-range electrostatics. PET-MAD's energies favour large dipoles more than r²SCAN's do, so it probably exaggerates differences between layers. The slab's free faces can set its gap. The melt's height is fixed by an assumed volume for each oxide, which the added thickness mostly repeats.", "note": "This is one small glass. Its step scatters from glass to glass by 0.6 to 1.2 V, depending on the layer, so only the mean of many is a prediction. A state's shares are of its weight inside VASP's PAW spheres, and another division would give other shares.", "zero_of_the_shifts": "The blank only adds HfO₂ to HfO₂, which should shift nothing, yet its vacuum step lies 0.26 ± 0.05 V from that of the stack with no layer, for an unknown cause. So the zero of these shifts is unsure by about that much, and those from the blank were mostly more negative than the measured ones.", "threshold_shift_of_all_cells_V": {"mean": -0.508, "standard_error": 0.065, "cells": 121, "mean_from_the_stack_with_no_layer": -0.233}, "r2SCAN": {"vacuum_step_hafnia_less_silica_eV": -1.223, "slab_gap_eV": 1.118, "highest_filled_state_shares": {"O": 0.92, "Si": 0.0, "Hf": 0.05, "Ce": 0.03, "Gd": 0.0}, "lowest_empty_state_shares": {"O": 0.0, "Si": 0.0, "Hf": 0.0, "Ce": 1.0, "Gd": 0.0}, "threshold_shift_V": -0.602, "largest_force_left_eV_per_angstrom": 0.172, "dopants": {"Ce": {"effective_coordination_number": 5.38, "oxygen_bond_angstrom": 2.259, "share_of_its_oxygens_on_Si": 0.33, "share_of_its_oxygens_on_Hf": 0.67}, "Gd": {"effective_coordination_number": 6.01, "oxygen_bond_angstrom": 2.347, "share_of_its_oxygens_on_Si": 0.18, "share_of_its_oxygens_on_Hf": 0.82}}, "Si_O_Si_bridges": 41, "oxygens_on_one_Si": 14, "O_O_bonds": 0}, "structure_from_the_learned_potentials": {"cell_angstrom": [10.5, 10.5, 30.0], "elements": "O Si O O O O O O Si Si O O O Si O O O Si O O Si O O O Si Si O Si Si Si Si O O O O O O Si Si O Si O Si O O O O O Si Si O O O Si O O O Si O O Si O Si O O Si Si O O O O O Hf O O O Hf O O O O O O O O O Hf O Hf O O O O O O O Hf O O O O O Hf O Hf O O O Hf O Hf Hf Hf O O O Hf O Hf Hf O O O Hf Hf O Hf O Hf O O Hf O O O Hf O Hf Hf Hf O Hf O O O O O Ce Ce O O O Ce Ce O O O O O O Gd O O Ce Ce O Gd", "tags": "11000011000111110101000110110001100010001001010111000100100101010110100021211122221122221212212211122111121222221212111121122122212211111212211111111111111111111111111", "positions_angstrom": [[8.38, 6.581, 16.156], [0.74, 1.232, 9.564], [7.84, 9.416, 5.957], [8.157, 5.403, 7.747], [1.144, 0.239, 6.204], [3.814, 4.537, 5.945], [6.125, 8.868, 10.774], [6.654, 0.863, 10.029], [5.002, 1.686, 6.48], [2.759, 5.348, 6.907], [5.724, 2.92, 5.734], [3.651, 1.28, 12.076], [4.192, 10.362, 9.887], [3.147, 0.045, 11.122], [6.864, 4.749, 11.825], [6.377, 7.164, 12.83], [7.448, 3.324, 9.255], [7.462, 5.946, 12.743], [1.737, 1.59, 8.326], [7.861, 0.837, 19.052], [8.158, 5.497, 6.119], [0.932, 2.723, 6.006], [3.029, 6.828, 6.326], [9.397, 4.957, 10.061], [9.3, 8.195, 11.964], [9.995, 9.21, 9.01], [9.743, 8.506, 10.432], [8.34, 5.023, 15.624], [6.322, 9.556, 6.524], [4.019, 7.942, 6.942], [8.679, 4.283, 8.797], [4.999, 5.616, 10.372], [0.063, 8.46, 12.879], [1.177, 5.092, 6.806], [6.14, 9.698, 8.141], [0.122, 8.522, 5.961], [8.853, 6.603, 12.156], [4.744, 5.787, 8.804], [5.435, 4.437, 6.188], [9.903, 0.354, 9.059], [5.391, 4.333, 11.32], [5.652, 0.36, 5.863], [0.051, 3.935, 6.584], [4.447, 3.917, 12.575], [9.838, 3.474, 7.979], [5.234, 3.041, 10.373], [8.956, 8.503, 7.997], [1.649, 0.319, 10.564], [0.97, 10.154, 15.968], [6.234, 2.279, 9.368], [4.578, 7.365, 8.378], [5.369, 8.294, 6.11], [9.338, 4.465, 5.63], [6.467, 8.752, 12.381], [8.583, 6.984, 5.719], [2.973, 9.179, 6.851], [0.374, 2.568, 10.382], [1.333, 9.26, 6.808], [5.412, 1.902, 8.025], [1.994, 3.155, 12.853], [9.041, 8.372, 6.375], [3.041, 9.177, 11.986], [1.845, 1.586, 6.707], [7.739, 5.203, 14.136], [5.596, 4.886, 7.751], [3.535, 2.611, 13.02], [5.778, 10.021, 9.694], [3.397, 1.702, 6.297], [0.384, 1.188, 15.973], [3.217, 5.222, 8.49], [0.969, 8.95, 8.365], [6.674, 5.241, 5.49], [6.534, 7.929, 24.084], [2.058, 4.065, 15.768], [10.49, 6.191, 24.457], [1.249, 6.081, 20.685], [6.38, 10.299, 17.666], [3.272, 8.02, 14.975], [2.432, 9.687, 24.504], [5.236, 9.678, 24.454], [2.75, 4.432, 22.681], [0.031, 4.443, 22.494], [2.798, 4.456, 18.425], [3.996, 9.628, 20.936], [2.432, 6.181, 24.498], [8.006, 0.933, 22.693], [6.532, 0.93, 24.081], [7.678, 9.683, 24.51], [9.316, 4.46, 20.117], [0.037, 0.934, 22.497], [8.871, 9.792, 20.905], [10.482, 2.694, 24.448], [2.756, 0.932, 22.689], [3.835, 2.167, 14.56], [5.287, 7.924, 22.496], [8.009, 7.937, 22.7], [1.94, 8.344, 13.372], [5.423, 3.454, 18.364], [7.843, 8.341, 18.094], [5.28, 4.429, 22.488], [2.426, 2.686, 24.499], [10.197, 8.125, 19.207], [6.819, 0.409, 20.708], [6.004, 6.339, 19.271], [9.838, 7.439, 17.286], [0.039, 7.948, 22.504], [6.044, 8.962, 16.041], [8.003, 4.438, 22.687], [3.87, 6.181, 22.971], [7.673, 2.683, 24.499], [9.121, 6.187, 22.984], [1.282, 4.435, 24.077], [2.386, 4.485, 20.353], [5.285, 0.925, 22.493], [0.684, 3.582, 19.923], [5.235, 6.174, 24.449], [4.692, 7.863, 20.173], [1.284, 10.107, 20.291], [1.188, 8.028, 20.531], [8.281, 8.044, 20.054], [5.231, 2.682, 24.446], [2.156, 9.873, 17.031], [5.559, 9.679, 13.323], [1.288, 7.937, 24.087], [1.283, 0.936, 24.082], [4.014, 5.964, 20.841], [3.872, 9.682, 22.976], [7.678, 6.18, 24.508], [9.116, 2.687, 22.974], [6.997, 1.376, 16.662], [10.488, 9.695, 24.468], [3.867, 2.683, 22.97], [3.934, 3.15, 20.798], [9.644, 5.607, 18.454], [5.023, 8.606, 18.302], [7.407, 2.795, 17.958], [9.114, 2.52, 20.962], [6.528, 4.431, 24.076], [5.46, 4.456, 20.105], [9.125, 9.687, 22.988], [2.757, 7.934, 22.692], [2.559, 6.157, 15.479], [4.406, 5.61, 16.197], [8.774, 6.278, 20.907], [7.253, 4.31, 16.585], [9.762, 4.237, 15.684], [1.833, 6.314, 13.627], [0.361, 4.35, 11.469], [6.049, 7.047, 17.061], [1.714, 1.568, 18.66], [6.526, 8.979, 20.468], [2.786, 8.026, 19.413], [0.624, 2.76, 14.574], [10.415, 1.237, 19.815], [4.537, 0.56, 16.897], [7.345, 3.892, 19.906], [1.736, 10.085, 14.488], [10.313, 9.049, 16.204], [1.043, 6.472, 16.725], [8.059, 9.111, 12.444], [4.05, 3.442, 16.686], [5.422, 0.683, 19.322], [9.37, 2.993, 18.335], [4.293, 10.115, 15.037], [3.095, 10.47, 18.911], [9.877, 3.52, 12.968], [0.658, 4.248, 17.609]]}, "structure_after_r2SCAN": {"cell_angstrom": [10.5, 10.5, 30.0], "elements": "O Si O O O O O O Si Si O O O Si O O O Si O O Si O O O Si Si O Si Si Si Si O O O O O O Si Si O Si O Si O O O O O Si Si O O O Si O O O Si O O Si O Si O O Si Si O O O O O Hf O O O Hf O O O O O O O O O Hf O Hf O O O O O O O Hf O O O O O Hf O Hf O O O Hf O Hf Hf Hf O O O Hf O Hf Hf O O O Hf Hf O Hf O Hf O O Hf O O O Hf O Hf Hf Hf O Hf O O O O O Ce Ce O O O Ce Ce O O O O O O Gd O O Ce Ce O Gd", "tags": "11000011000111110101000110110001100010001001010111000100100101010110100021211122221122221212212211122111121222221212111121122122212211111212211111111111111111111111111", "positions_angstrom": [[8.646, 6.832, 16.048], [0.732, 1.236, 9.559], [7.84, 9.416, 5.957], [8.157, 5.403, 7.747], [1.144, 0.239, 6.204], [3.814, 4.537, 5.945], [6.138, 8.884, 10.774], [6.66, 0.867, 10.027], [5.002, 1.686, 6.48], [2.759, 5.348, 6.907], [5.724, 2.92, 5.734], [3.672, 1.308, 12.019], [4.195, 10.376, 9.851], [3.156, 0.064, 11.087], [6.908, 4.762, 11.836], [6.402, 7.189, 12.817], [7.448, 3.324, 9.255], [7.501, 5.985, 12.73], [1.737, 1.59, 8.326], [8.008, 1.123, 19.01], [8.158, 5.497, 6.119], [0.932, 2.723, 6.006], [3.029, 6.828, 6.326], [9.408, 4.986, 10.043], [9.326, 8.236, 11.981], [9.995, 9.21, 9.01], [9.757, 8.537, 10.444], [8.51, 5.262, 15.608], [6.322, 9.556, 6.524], [4.019, 7.942, 6.942], [8.679, 4.283, 8.797], [5.013, 5.624, 10.372], [0.106, 8.466, 12.888], [1.177, 5.092, 6.806], [6.14, 9.698, 8.141], [0.122, 8.522, 5.961], [8.872, 6.648, 12.119], [4.744, 5.787, 8.804], [5.435, 4.437, 6.188], [9.903, 0.354, 9.059], [5.436, 4.35, 11.318], [5.652, 0.36, 5.863], [0.051, 3.935, 6.584], [4.496, 3.932, 12.571], [9.838, 3.474, 7.979], [5.25, 3.062, 10.368], [8.956, 8.503, 7.997], [1.645, 0.347, 10.566], [1.17, 10.37, 15.911], [6.233, 2.278, 9.366], [4.578, 7.365, 8.378], [5.369, 8.294, 6.11], [9.338, 4.465, 5.63], [6.481, 8.785, 12.381], [8.583, 6.984, 5.719], [2.973, 9.179, 6.851], [0.349, 2.583, 10.358], [1.333, 9.26, 6.808], [5.412, 1.902, 8.025], [2.041, 3.212, 12.791], [9.041, 8.372, 6.375], [3.054, 9.182, 11.927], [1.845, 1.586, 6.707], [7.812, 5.31, 14.154], [5.596, 4.886, 7.751], [3.571, 2.626, 12.974], [5.782, 10.026, 9.69], [3.397, 1.702, 6.297], [0.552, 1.395, 15.96], [3.217, 5.222, 8.49], [0.969, 8.95, 8.365], [6.674, 5.241, 5.49], [6.74, 8.231, 24.018], [2.249, 4.213, 15.7], [10.696, 6.492, 24.392], [1.459, 6.376, 20.639], [6.526, 10.668, 17.61], [3.354, 8.196, 14.965], [2.638, 9.988, 24.439], [5.443, 9.98, 24.388], [2.957, 4.733, 22.615], [0.237, 4.744, 22.428], [3.024, 4.692, 18.412], [4.205, 9.913, 20.887], [2.639, 6.482, 24.433], [8.213, 1.234, 22.627], [6.739, 1.231, 24.015], [7.885, 9.984, 24.445], [9.542, 4.741, 20.113], [0.244, 1.235, 22.432], [9.057, 10.102, 20.844], [10.689, 2.995, 24.382], [2.963, 1.233, 22.624], [3.873, 2.176, 14.505], [5.494, 8.225, 22.43], [8.215, 8.238, 22.634], [1.991, 8.439, 13.367], [5.622, 3.698, 18.388], [8.074, 8.456, 18.071], [5.486, 4.73, 22.422], [2.633, 2.987, 24.434], [10.42, 8.381, 19.189], [7.0, 0.662, 20.676], [6.138, 6.61, 19.174], [10.071, 7.604, 17.289], [0.245, 8.249, 22.439], [6.22, 9.288, 16.036], [8.209, 4.739, 22.622], [4.077, 6.482, 22.905], [7.88, 2.984, 24.433], [9.327, 6.488, 22.918], [1.489, 4.736, 24.012], [2.586, 4.774, 20.328], [5.492, 1.227, 22.427], [0.904, 3.831, 19.933], [5.442, 6.476, 24.384], [4.897, 8.157, 20.112], [1.481, 10.393, 20.232], [1.416, 8.317, 20.507], [8.518, 8.327, 20.021], [5.438, 2.983, 24.381], [2.494, 10.186, 16.83], [5.555, 9.704, 13.309], [1.495, 8.238, 24.022], [1.49, 1.237, 24.016], [4.218, 6.264, 20.795], [4.078, 9.984, 22.91], [7.885, 6.481, 24.443], [9.323, 2.988, 22.908], [7.165, 1.751, 16.636], [10.695, 9.996, 24.403], [4.073, 2.984, 22.904], [4.126, 3.438, 20.764], [9.882, 5.836, 18.432], [5.226, 8.934, 18.262], [7.595, 3.11, 17.983], [9.289, 2.814, 20.915], [6.735, 4.732, 24.01], [5.652, 4.755, 20.079], [9.331, 9.988, 22.922], [2.964, 8.236, 22.627], [2.761, 6.293, 15.451], [4.61, 5.809, 16.17], [8.991, 6.569, 20.858], [7.448, 4.655, 16.665], [9.906, 4.422, 15.654], [2.011, 6.427, 13.616], [0.445, 4.411, 11.361], [6.278, 7.318, 17.028], [1.893, 1.853, 18.536], [6.739, 9.241, 20.385], [3.0, 8.328, 19.368], [0.702, 2.96, 14.539], [10.586, 1.503, 19.762], [4.731, 0.931, 16.901], [7.55, 4.253, 19.881], [1.786, 10.23, 14.38], [10.564, 9.266, 16.294], [1.243, 6.635, 16.677], [8.078, 9.147, 12.459], [4.262, 3.564, 16.682], [5.599, 0.957, 19.312], [9.562, 3.238, 18.347], [4.338, 10.278, 15.082], [3.316, 10.77, 18.878], [9.978, 3.734, 12.96], [0.89, 4.384, 17.59]]}, "run_times": ["melt and quench of 2 cells with the learned potential PET-MAD, 64 runs (167 atoms): 2,707 to 6,148 s each on 4 vCPUs (AMD EPYC, Intel Xeon).", "r²SCAN relaxation in VASP, 127 runs (167 atoms): 1,610 to 22,745 s each on 16 vCPUs (AMD EPYC, Intel Xeon).", "HSE06 single point in VASP, 4 runs (167 atoms): 1,684 to 2,945 s each on 16 vCPUs (AMD EPYC, Intel Xeon).", "r²SCAN relaxation in VASP, with no result as it passed its time limit: 24,004 s on 16 vCPUs (Intel Xeon)."]}